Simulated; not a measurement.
{"material": "monolayer WSSe (Se side down) on Os(10-10)", "family": "contacts to monolayer semiconductors", "design": {"channel": "Se-down-WSSe", "contact": "Os", "face": "(10-10)"}, "system": "monolayer WSSe (Se side down) on Os(10-10)", "channel": "WSSe (Se side down)", "contact": "Os", "contact_structure": "hcp", "contact_face": "(10-10)", "method": "One unstrained sheet on a slab of the contact, relaxed in r²SCAN+rVV10 by our DFT code, with 0.1 eV of Gaussian smearing, from a structure that the learned potential PET-MAD had chosen and relaxed. The free sheet's HSE06 band edges, with spin–orbit shifts from r²SCAN in VASP, are placed by the electrostatic potential at the sheet's innermost atoms. The values are the cells' weighted mean.", "check_against_measurements": {"summary": "Against published spectra of 18 monolayers on clean conductors (such as those of Bruix et al.), hole barriers were 0.20 eV off (root mean square, and 0.64 at worst), and the change from one channel to another 0.13 eV off, while three monolayer transistors' electron barriers (Xing et al. and Liu et al.) were 0.16 to 0.63 eV under the calculated ones. The change from one contact to another is much less sure: in those spectra it was 0.23 eV off, no better than predicting no change (0.20), and in devices, mostly of thicker flakes that were calculated as one sheet, it was 0.34 eV off against 0.42, a gain that rests on one laboratory's series, with only 5 of 14 large calculated changes measured at half their size or more. One more measured contact gave no result, as its relaxation didn't settle. A later comparison, with one spectrum each of MoSSe, WSSe, PtTe₂, phosphorene, arsenene and PbI₂ (such as that of Sakano et al.), was worse: their hole barriers were 0.38 eV off (0.73 for phosphorene), and a change of channel 0.41 eV, against 0.73 for predicting none. Beyond those, only the dichalcogenides of Mo and W, PtSe₂, InSe and GaSe were compared. The other properties, the metallic compounds and most of the other contacts weren't.", "properties": {"electron barrier": {"bar": "missed, with an error of 0.23 eV in a change of contact in spectra, against 0.20 for predicting no change, though it met the bar in devices and, over all the spectra, for a change of channel", "least_change_taken_as_resolved": "0.45 eV"}, "hole barrier": {"bar": "missed, with an error of 0.23 eV in a change of contact in spectra, against 0.20 for predicting no change, though it met the bar in devices and, over all the spectra, for a change of channel", "least_change_taken_as_resolved": "0.45 eV"}}, "failed": {"a barrier's change between two contacts, against spectra": "an error in a change of 0.23 eV, against a bar of 0.40 and 0.20 for predicting no change, though it beat that against devices"}}, "limits": "This is an ideal, clean and static contact to an undoped sheet, unlike a metal that is evaporated straight onto one. The free sheet's edges are moved rigidly, which leaves out the contact's screening of the gap and the mixing of their states. Barriers read from transistors can be far lower. Only pure Fe, Co and Ni have spin, and no charge density wave is looked for, though a contact's free top layer can relax into one. The sheet can shift one thin slab's work function by up to about 0.3 eV.", "notes": ["its edges are moved with the potential at its middle, so once carriers enter a band that lies on one side, the barriers can be off by about 0.3 eV"], "caution": "Some of these results are doubtful; see the notes after them.", "definitions": "The electron barrier is the sheet's conduction edge less the Fermi level, and the hole barrier the Fermi level less its valence edge. The spacing is between the two facing planes of atoms. The work of separation parts the two without letting either relax.", "free_sheet": {"structure": "Janus 2H", "lattice_A": [3.233, 3.233], "ionisation_energy_eV": 5.216, "electron_affinity_eV": 3.286}, "values": {"electron_barrier_eV": 1.023, "hole_barrier_eV": 0.907, "work_function_of_slab_underside_eV": 5.137, "vacuum_level_change_on_adding_sheet_eV": -0.16, "rigid_work_of_separation_J_per_m2": 1.459, "spacing_between_outer_planes_A": 2.422}, "cells": [{"contact_thickness": "8 planes", "contact_strains": [0.0252, 0.0006], "area_A2": 72.42, "weight": 0.5, "values": {"electron_barrier_eV": 1.009, "hole_barrier_eV": 0.921, "work_function_of_slab_underside_eV": 5.122, "vacuum_level_change_on_adding_sheet_eV": -0.158, "rigid_work_of_separation_J_per_m2": 1.471, "spacing_between_outer_planes_A": 2.427}, "largest_force_eV_per_A": 0.016, "structure_from_learned_potential": {"cell_A": [[0.0, 5.6, 0.0], [-12.932, 0.0, 0.0], [0.0, 0.0, 27.347]], "symbols": ["W", "S", "Se", "W", "S", "Se", "W", "S", "Se", "W", "S", "Se", "W", "S", "Se", "W", "S", "Se", "W", "S", "Se", "W", "S", "Se", "Os", "Os", "Os", "Os", "Os", "Os", "Os", "Os", "Os", "Os", "Os", "Os", "Os", "Os", "Os", "Os", "Os", "Os", "Os", "Os", "Os", "Os", "Os", "Os", "Os", "Os", "Os", "Os", "Os", "Os", "Os", "Os", "Os", "Os", "Os", "Os", "Os", "Os", "Os", "Os", "Os", "Os", "Os", "Os", "Os", "Os", "Os", "Os"], "positions_A": [[-14.824, 3.798, 18.783], [-14.809, 5.656, 20.344], [-14.818, 5.673, 17.117], [-16.428, 6.602, 18.822], [-16.423, 8.473, 20.346], [-16.474, 8.45, 17.096], [-11.565, 3.795, 18.762], [-11.574, 5.652, 20.314], [-11.64, 5.654, 17.065], [-13.202, 6.595, 18.806], [-13.185, 8.477, 20.309], [-13.198, 8.452, 17.077], [-8.344, 3.796, 18.808], [-8.361, 5.678, 20.311], [-8.348, 5.652, 17.079], [-9.981, 6.595, 18.764], [-9.973, 8.452, 20.315], [-9.905, 8.454, 17.066], [-5.117, 3.802, 18.824], [-5.121, 5.674, 20.347], [-5.073, 5.65, 17.096], [-6.721, 6.598, 18.785], [-6.736, 8.456, 20.346], [-6.727, 8.473, 17.119], [-8.685, 2.799, 14.636], [-4.227, 2.8, 14.635], [-0.044, 2.804, 14.622], [-8.578, 0.004, 14.622], [-4.397, 0.001, 14.635], [0.061, -0.001, 14.633], [-6.464, 4.154, 13.904], [-2.152, 4.257, 13.898], [-10.772, 4.206, 13.894], [-6.463, 1.458, 13.898], [-2.152, 1.354, 13.904], [-10.775, 1.405, 13.894], [-8.621, 4.2, 12.363], [-4.311, 4.2, 12.363], [0.0, 4.2, 12.363], [-8.621, 1.4, 12.363], [-4.311, 1.4, 12.363], [0.0, 1.4, 12.363], [-6.466, 0.0, 11.6], [-2.155, 0.0, 11.6], [-10.777, 0.0, 11.6], [-6.466, 2.8, 11.6], [-2.155, 2.8, 11.6], [-10.777, 2.8, 11.6], [-8.621, 5.6, 9.972], [-4.311, 5.6, 9.972], [0.0, 5.6, 9.972], [-8.621, 2.8, 9.972], [-4.311, 2.8, 9.972], [0.0, 2.8, 9.972], [-6.466, 1.4, 9.198], [-2.155, 1.4, 9.198], [-10.777, 1.4, 9.198], [-6.466, 4.2, 9.198], [-2.155, 4.2, 9.198], [-10.777, 4.2, 9.198], [-8.621, 1.4, 7.639], [-4.311, 1.4, 7.639], [0.0, 1.4, 7.639], [-8.621, 4.2, 7.639], [-4.311, 4.2, 7.639], [0.0, 4.2, 7.639], [-6.466, 2.8, 7.0], [-2.155, 2.8, 7.0], [-10.777, 2.8, 7.0], [-6.466, 0.0, 7.0], [-2.155, 0.0, 7.0], [-10.777, 0.0, 7.0]]}, "structure_after_dft": {"cell_A": [[0.0, 5.6, 0.0], [-12.932, 0.0, 0.0], [0.0, 0.0, 27.347]], "symbols": ["W", "S", "Se", "W", "S", "Se", "W", "S", "Se", "W", "S", "Se", "W", "S", "Se", "W", "S", "Se", "W", "S", "Se", "W", "S", "Se", "Os", "Os", "Os", "Os", "Os", "Os", "Os", "Os", "Os", "Os", "Os", "Os", "Os", "Os", "Os", "Os", "Os", "Os", "Os", "Os", "Os", "Os", "Os", "Os", "Os", "Os", "Os", "Os", "Os", "Os", "Os", "Os", "Os", "Os", "Os", "Os", "Os", "Os", "Os", "Os", "Os", "Os", "Os", "Os", "Os", "Os", "Os", "Os"], "positions_A": [[-14.831, 3.858, 18.75], [-14.812, 5.685, 20.335], [-14.826, 5.716, 17.064], [-16.413, 6.633, 18.806], [-16.425, 8.517, 20.306], [-16.5, 8.488, 17.071], [-11.559, 3.833, 18.718], [-11.583, 5.684, 20.263], [-11.684, 5.695, 17.019], [-13.23, 6.624, 18.786], [-13.186, 8.526, 20.259], [-13.202, 8.484, 17.055], [-8.321, 3.824, 18.786], [-8.365, 5.726, 20.259], [-8.349, 5.684, 17.055], [-9.992, 6.632, 18.718], [-9.968, 8.484, 20.263], [-9.867, 8.495, 17.02], [-5.138, 3.833, 18.806], [-5.126, 5.718, 20.306], [-5.052, 5.688, 17.072], [-6.721, 6.658, 18.75], [-6.739, 8.485, 20.335], [-6.726, 8.516, 17.065], [-8.725, 2.794, 14.648], [-4.197, 2.801, 14.623], [-0.064, 2.8, 14.607], [-8.557, -0.0, 14.607], [-4.424, 0.001, 14.623], [0.104, -0.006, 14.648], [-6.472, 4.142, 13.924], [-2.148, 4.272, 13.917], [-10.775, 4.206, 13.891], [-6.473, 1.472, 13.918], [-2.149, 1.342, 13.923], [-10.778, 1.406, 13.891], [-8.621, 4.2, 12.364], [-4.311, 4.2, 12.364], [0.0, 4.2, 12.364], [-8.621, 1.4, 12.364], [-4.311, 1.4, 12.364], [0.0, 1.4, 12.364], [-6.466, 0.0, 11.627], [-2.155, 0.0, 11.627], [-10.777, 0.0, 11.627], [-6.466, 2.8, 11.627], [-2.155, 2.8, 11.627], [-10.777, 2.8, 11.627], [-8.621, 5.6, 9.981], [-4.311, 5.6, 9.981], [0.0, 5.6, 9.981], [-8.621, 2.8, 9.981], [-4.311, 2.8, 9.981], [0.0, 2.8, 9.981], [-6.466, 1.4, 9.22], [-2.155, 1.4, 9.22], [-10.777, 1.4, 9.22], [-6.466, 4.2, 9.22], [-2.155, 4.2, 9.22], [-10.777, 4.2, 9.22], [-8.621, 1.4, 7.652], [-4.311, 1.4, 7.652], [0.0, 1.4, 7.652], [-8.621, 4.2, 7.652], [-4.311, 4.2, 7.652], [0.0, 4.2, 7.652], [-6.466, 2.8, 7.023], [-2.155, 2.8, 7.023], [-10.777, 2.8, 7.023], [-6.466, 0.0, 7.023], [-2.155, 0.0, 7.023], [-10.777, 0.0, 7.023]]}}, {"contact_thickness": "10 planes", "contact_strains": [0.0252, 0.0006], "area_A2": 72.42, "weight": 0.5, "values": {"electron_barrier_eV": 1.037, "hole_barrier_eV": 0.893, "work_function_of_slab_underside_eV": 5.152, "vacuum_level_change_on_adding_sheet_eV": -0.162, "rigid_work_of_separation_J_per_m2": 1.446, "spacing_between_outer_planes_A": 2.417}, "largest_force_eV_per_A": 0.009, "structure_from_learned_potential": {"cell_A": [[0.0, 5.6, 0.0], [-12.932, 0.0, 0.0], [0.0, 0.0, 29.705]], "symbols": ["W", "S", "Se", "W", "S", "Se", "W", "S", "Se", "W", "S", "Se", "W", "S", "Se", "W", "S", "Se", "W", "S", "Se", "W", "S", "Se", "Os", "Os", "Os", "Os", "Os", "Os", "Os", "Os", "Os", "Os", "Os", "Os", "Os", "Os", "Os", "Os", "Os", "Os", "Os", "Os", "Os", "Os", "Os", "Os", "Os", "Os", "Os", "Os", "Os", "Os", "Os", "Os", "Os", "Os", "Os", "Os", "Os", "Os", "Os", "Os", "Os", "Os", "Os", "Os", "Os", "Os", "Os", "Os", "Os", "Os", "Os", "Os", "Os", "Os", "Os", "Os", "Os", "Os", "Os", "Os"], "positions_A": [[-15.346, 1.0, 21.142], [-15.361, 2.857, 22.704], [-15.352, 2.874, 19.476], [-16.968, 3.797, 21.165], [-16.985, 5.679, 22.669], [-16.973, 5.653, 19.438], [-12.121, 1.003, 21.18], [-12.116, 2.874, 22.704], [-12.166, 2.851, 19.454], [-13.742, 3.803, 21.181], [-13.746, 5.674, 22.705], [-13.697, 5.651, 19.454], [-8.894, 0.997, 21.166], [-8.877, 2.879, 22.668], [-8.89, 2.854, 19.437], [-10.516, 3.8, 21.143], [-10.502, 5.657, 22.703], [-10.51, 5.674, 19.476], [-5.673, 0.997, 21.123], [-5.664, 2.854, 22.674], [-5.598, 2.856, 19.425], [-7.257, 3.797, 21.122], [-7.266, 5.654, 22.674], [-7.333, 5.656, 19.424], [-8.666, 2.805, 16.98], [-4.375, 2.799, 16.994], [0.085, 2.8, 16.993], [-8.56, -0.0, 16.992], [-4.268, 0.004, 16.981], [-0.088, 0.001, 16.993], [-6.462, 4.207, 16.252], [-2.154, 4.153, 16.262], [-10.773, 4.259, 16.256], [-6.464, 1.406, 16.252], [-2.152, 1.46, 16.256], [-10.773, 1.354, 16.262], [-8.621, 4.2, 14.722], [-4.311, 4.2, 14.722], [0.0, 4.2, 14.722], [-8.621, 1.4, 14.722], [-4.311, 1.4, 14.722], [0.0, 1.4, 14.722], [-6.466, 0.0, 13.949], [-2.155, 0.0, 13.949], [-10.777, 0.0, 13.949], [-6.466, 2.8, 13.949], [-2.155, 2.8, 13.949], [-10.777, 2.8, 13.949], [-8.621, 5.6, 12.342], [-4.311, 5.6, 12.342], [0.0, 5.6, 12.342], [-8.621, 2.8, 12.342], [-4.311, 2.8, 12.342], [0.0, 2.8, 12.342], [-6.466, 1.4, 11.582], [-2.155, 1.4, 11.582], [-10.777, 1.4, 11.582], [-6.466, 4.2, 11.582], [-2.155, 4.2, 11.582], [-10.777, 4.2, 11.582], [-8.621, 1.4, 9.979], [-4.311, 1.4, 9.979], [0.0, 1.4, 9.979], [-8.621, 4.2, 9.979], [-4.311, 4.2, 9.979], [0.0, 4.2, 9.979], [-6.466, 2.8, 9.199], [-2.155, 2.8, 9.199], [-10.777, 2.8, 9.199], [-6.466, 0.0, 9.199], [-2.155, 0.0, 9.199], [-10.777, 0.0, 9.199], [-8.621, 2.8, 7.638], [-4.311, 2.8, 7.638], [0.0, 2.8, 7.638], [-8.621, 5.6, 7.638], [-4.311, 5.6, 7.638], [0.0, 5.6, 7.638], [-6.466, 4.2, 7.0], [-2.155, 4.2, 7.0], [-10.777, 4.2, 7.0], [-6.466, 1.4, 7.0], [-2.155, 1.4, 7.0], [-10.777, 1.4, 7.0]]}, "structure_after_dft": {"cell_A": [[0.0, 5.6, 0.0], [-12.932, 0.0, 0.0], [0.0, 0.0, 29.705]], "symbols": ["W", "S", "Se", "W", "S", "Se", "W", "S", "Se", "W", "S", "Se", "W", "S", "Se", "W", "S", "Se", "W", "S", "Se", "W", "S", "Se", "Os", "Os", "Os", "Os", "Os", "Os", "Os", "Os", "Os", "Os", "Os", "Os", "Os", "Os", "Os", "Os", "Os", "Os", "Os", "Os", "Os", "Os", "Os", "Os", "Os", "Os", "Os", "Os", "Os", "Os", "Os", "Os", "Os", "Os", "Os", "Os", "Os", "Os", "Os", "Os", "Os", "Os", "Os", "Os", "Os", "Os", "Os", "Os", "Os", "Os", "Os", "Os", "Os", "Os", "Os", "Os", "Os", "Os", "Os", "Os"], "positions_A": [[-15.344, 1.049, 21.095], [-15.36, 2.878, 22.678], [-15.357, 2.905, 19.406], [-16.947, 3.816, 21.135], [-16.984, 5.718, 22.61], [-16.975, 5.675, 19.405], [-12.1, 1.026, 21.146], [-12.119, 2.909, 22.646], [-12.188, 2.882, 19.414], [-13.763, 3.826, 21.146], [-13.744, 5.709, 22.646], [-13.676, 5.682, 19.414], [-8.916, 1.016, 21.135], [-8.879, 2.918, 22.61], [-8.889, 2.875, 19.405], [-10.519, 3.849, 21.095], [-10.503, 5.678, 22.678], [-10.506, 5.705, 19.406], [-5.682, 1.027, 21.073], [-5.658, 2.878, 22.617], [-5.566, 2.888, 19.37], [-7.25, 3.827, 21.073], [-7.273, 5.678, 22.617], [-7.365, 5.688, 19.37], [-8.674, 2.8, 16.964], [-4.393, 2.793, 17.006], [0.095, 2.799, 16.974], [-8.539, -0.007, 17.007], [-4.258, -0.0, 16.964], [-0.095, -0.001, 16.974], [-6.465, 4.206, 16.243], [-2.161, 4.146, 16.27], [-10.769, 4.269, 16.266], [-6.467, 1.406, 16.243], [-2.163, 1.47, 16.266], [-10.771, 1.346, 16.269], [-8.621, 4.2, 14.714], [-4.311, 4.2, 14.714], [0.0, 4.2, 14.714], [-8.621, 1.4, 14.714], [-4.311, 1.4, 14.714], [0.0, 1.4, 14.714], [-6.466, 0.0, 13.972], [-2.155, 0.0, 13.972], [-10.777, 0.0, 13.972], [-6.466, 2.8, 13.972], [-2.155, 2.8, 13.972], [-10.777, 2.8, 13.972], [-8.621, 5.6, 12.36], [-4.311, 5.6, 12.36], [0.0, 5.6, 12.36], [-8.621, 2.8, 12.36], [-4.311, 2.8, 12.36], [0.0, 2.8, 12.36], [-6.466, 1.4, 11.596], [-2.155, 1.4, 11.596], [-10.777, 1.4, 11.596], [-6.466, 4.2, 11.596], [-2.155, 4.2, 11.596], [-10.777, 4.2, 11.596], [-8.621, 1.4, 9.998], [-4.311, 1.4, 9.998], [0.0, 1.4, 9.998], [-8.621, 4.2, 9.998], [-4.311, 4.2, 9.998], [0.0, 4.2, 9.998], [-6.466, 2.8, 9.241], [-2.155, 2.8, 9.241], [-10.777, 2.8, 9.241], [-6.466, 0.0, 9.241], [-2.155, 0.0, 9.241], [-10.777, 0.0, 9.241], [-8.621, 2.8, 7.669], [-4.311, 2.8, 7.669], [0.0, 2.8, 7.669], [-8.621, 5.6, 7.669], [-4.311, 5.6, 7.669], [0.0, 5.6, 7.669], [-6.466, 4.2, 7.024], [-2.155, 4.2, 7.024], [-10.777, 4.2, 7.024], [-6.466, 1.4, 7.024], [-2.155, 1.4, 7.024], [-10.777, 1.4, 7.024]]}}], "notes_on_the_results": {"notes": ["the sheet is polar, so its ionisation energy and affinity are those of the side that faces the contact; on the free sheet's far side the vacuum level differs from that side's by +0.71 eV, in r²SCAN", "the sheet is chemically bound, by over 1 J/m², so mixed states may lie in its gap, and the barriers only say where the free sheet's edges would lie"]}, "run_times": ["starting structure from the learned potential PET-MAD, 2 runs (72 to 84 atoms): 49 to 71 s each on 16 vCPUs (AMD EPYC).", "r²SCAN+rVV10 relaxation in our DFT code, 2 runs (72 to 84 atoms): 488 to 1,426 s each on 16 vCPUs (AMD EPYC, Intel Xeon).", "r²SCAN+rVV10 single point in our DFT code, 2 runs (72 to 84 atoms): 116 to 127 s each on 60 vCPUs (AMD EPYC, Intel Xeon).", "r²SCAN+rVV10 single points on the whole and its two parts in our DFT code, 2 runs (72 to 84 atoms): 220 to 267 s each on 16 vCPUs (AMD EPYC)."]}